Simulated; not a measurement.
{"formula": "SrLaCuSe3", "space_group": "Cmcm", "property": "Bader charges", "method": {"name": "r²SCAN+rVV10, with Bader's analysis of the density", "program": "our DFT code", "known_error": "In our tests on over 100 crystals, our DFT code's and VASP's mean charges of an element differed by 0.01 e in the median, and by about 0.3 e at most, in perchlorates, where our DFT code's match a calculation with all the electrons."}, "notes": ["A Bader charge is not an oxidation state: in a salt it's usually smaller, and in an alloy it also counts how the atoms share the space.", "Our own script averages the atoms' charges, and gives any maximum of the density on a bond between two like atoms of a non-metal or metalloid to those atoms.", "The remaining notes are on the crystal's structure and ground state.", "r²SCAN+rVV10 puts Cu's and Ag's filled d levels too high, so such a compound's gap is typically 0.6 to 1.1 eV too narrow, and can close."], "caution": "The crystal's structure or ground state is in some doubt; see the notes after the results.", "values": {"mean_charges_e": {"Sr": 1.53, "La": 1.81, "Cu": 0.27, "Se": -1.2}, "mean_basin_volumes_Å3": {"Sr": 19.8, "La": 21.2, "Cu": 15.2, "Se": 33.4}}, "structure": {"cell": {"a": 4.183, "b": 13.425, "c": 11.145}, "sites": [["Sr", "4c", 0, 0.2503, 0.25], ["La", "4a", 0, 0, 0], ["Cu", "4c", 0, 0.5297, 0.25], ["Se", "4c", 0, 0.9225, 0.25], ["Se", "8f", 0, 0.3558, 0.5788]], "relaxed_in": "r²SCAN+rVV10", "starting_structure": "a calculated one from the Open Quantum Materials Database"}, "ground_state": {"method": "r²SCAN+rVV10", "program": "our DFT code", "energy_above_hull_meV_per_atom": 21, "magnetic_order": "none"}, "notes_on_the_results": {"notes": ["The remaining notes are on the crystal's structure and ground state.", "The crystal lies 21 meV per atom above another structure of this formula, one built by analogy with a form of SrLaCuS₃, in space group Pnma."]}, "run_times": {"this_property": ["Our DFT code, r²SCAN+rVV10 single point with Bader charges (12 atoms, 144 k-points): 44 s on 4 vCPUs (AMD EPYC)."]}}